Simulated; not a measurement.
{"formula": "Rb2NaEuF6", "space_group": "I4/m", "property": "Mössbauer parameters", "of": {"nucleus": "151Eu"}, "method": {"name": "r²SCAN", "program": "dft", "known_error": "In our tests its isomer shifts missed 26 measured ones by 1.3 mm/s on average, of a range of 14."}, "notes": ["The parameters are for atoms at rest. Velocities are for the γ ray of 21.54 keV. The coupling is eQVzz, for the ground level's tabulated quadrupole moment Q of +903 mb (Stone, IAEA, INDC(NDS)-0833, 2021).", "The isomer shift is against EuF₃, from the density at the nucleus by a straight line that is fitted to the measured shifts of 26 sites. It spreads the shifts of Eu(II) about half as widely again as they are measured. For Eu(III) it has held only in oxides and a fluoride. Beside Cl and Br, r²SCAN left that ion partly divalent, and its shift 4 mm/s too low. We haven't compared this nucleus's calculated couplings with measured ones.", "Spin–orbit coupling is left out, which can move the gradients at and beside Eu. In our tests it moved some heavy elements' by next to nothing, and Bi's in Bi₂Se₃ by over half.", "The gradients are those of the magnetic state, whose order, uneven filling of the orbitals or slight distortion can give a site a gradient or an asymmetry that the structure's symmetry forbids.", "The remaining notes are on the crystal's structure and ground state.", "r²SCAN puts Eu's filled 4f levels too high, which narrows the gap of a compound of divalent Eu or closes it, and its volume can be 5% too small. It also binds trivalent Eu too weakly, by about 0.6 eV for each Eu atom beyond its usual error, in our test against measurement.", "Beside the open 4f shell of trivalent Ce, Eu or Yb, the gap in r²SCAN usually opens at the 4f levels, and was 4 to 8 times too narrow in our tests on five oxides.", "r²SCAN can choose the wrong magnetic order, or give one to a crystal that really has none."], "caution": "The crystal's structure or ground state is in some doubt; see the notes after the results.", "structure": {"cell": {"a": 6.253, "c": 9.046}, "sites": [["Rb", "4d", 0, 0.5, 0.25], ["Na", "2a", 0, 0, 0], ["Eu", "2b", 0, 0, 0.5], ["F", "4e", 0, 0, 0.2529], ["F", "8h", 0.2105, 0.2967, 0]], "relaxed_in": "r²SCAN", "starting_structure": "a calculated one, made by putting other elements into a structure from the Materials Project or the Crystallography Open Database and relaxing it with the learned potential PET-OMat"}, "values": {"sites": {"Eu": {"isomer_shift_mm_per_s": 2.6, "quadrupole_coupling_mm_per_s": null}}}, "ground_state": {"method": "r²SCAN", "program": "dft", "energy_above_hull_meV_per_atom": 25, "magnetic_order": "ferromagnetic", "kind_of_order_is_decided_in_this_method": false}, "notes_on_the_results": {"notes": ["At Eu the calculation gives a quadrupole coupling eQVzz of ±3.95 mm/s, from Vzz = ±3.14 and η = 1.00, with Vzz in 10²¹ V/m².", "No quadrupole coupling is given as a value, since the f shell isn't half full, and this calculation can't be relied on for which of its orbitals are filled.", "No hyperfine field is given, since in our tests at Eu and Gd its contact part was 3 to 8 times the whole measured field.", "The remaining notes are on the crystal's structure and ground state.", "Its Eu has a moment of about 6 μB, which marks it as trivalent, or nearly so. The real trivalent ion has no moment in its ground state, since its orbital moment, which is left out here, cancels its spin. r²SCAN also puts its one empty majority-spin 4f level at or just above the Fermi level, which closes any real gap or makes it far too narrow.", "The magnetic order is undecided, since the lowest states are too close to rank with confidence.", "A distortion to a lower symmetry strains the crystal by up to 0.5% and shifts atoms by up to 0.02 Å, which is averaged out in the structure that is given."]}, "run_times": {"this_property": ["r²SCAN single point with electric field gradients (10 atoms, 192 k-points, spin-polarised): 26 s on 16 vCPUs (Intel Xeon)."]}}